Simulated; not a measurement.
{"formula": "C12H16CaK2N12O16", "space_group": "C2/m", "property": "orbital make-up of the electronic states", "method": {"name": "r²SCAN+rVV10, with Löwdin's projections of the states", "program": "our DFT code", "known_error": "In our tests on 61 crystals, our DFT code and VASP agreed within 0.05 eV on a centre and 1 point on a share nine times in ten, but another choice of orbitals often changes a share by 10 to 60% of itself, and typically moves a centre by 0.1 eV, or by 0.3 for an early metal's d and 0.7 for a metal's p."}, "notes": ["Our DFT code projects the states on free atoms' orbitals, made orthogonal by Löwdin's method, and our own script averages over energy, so counts and shares are approximate.", "A shell's centre is the mean energy of the middle 80% of its filled states, over all its element's atoms, and its marks are the means around their 10% and 90% points. Its count includes its share of the bonds, so a formally empty shell has one too.", "Energies are from the valence-band top, and states are counted down to −12 eV, or −17 for K 3p. A shell may have gaps between its marks, so its centre is a mean and needn't be a level. Weight in a distant band can pull a mark far out, and the centre too.", "The shares of the highest filled and the lowest empty state are means over any states that are degenerate with them. Those within 0.3 eV can differ, since a flatter band nearby can outweigh that state.", "The rest of the states lies in shells that aren't named, such as most elements' outer s, or in no orbital, as between the atoms. Most metals' empty p shells aren't projected on, so their neighbours' counts and shares take in part of that weight.", "The empty d shell of Ca is projected on for the shares, and not for the counts.", "The d shell of Ca is wide enough to take in part of the neighbours' states, so its weight in the filled states can be too high.", "The remaining notes are on the crystal's structure and ground state.", "The gap in r²SCAN+rVV10 is typically 20 to 30% too narrow, by our tests."], "caution": "Some of these results are doubtful; see the notes after them.", "structure": {"cell": {"a": 10.487, "b": 16.267, "c": 6.841, "beta": 97.97}, "sites": [["K", "4i", 0.3602, 0, 0.2213], ["Ca", "2a", 0, 0, 0], ["C", "4g", 0, 0.3208, 0], ["C", "4h", 0, 0.3141, 0.5], ["C", "8j", 0.1024, 0.1832, 0.5909], ["C", "8j", 0.1032, 0.1901, 0.0906], ["O", "4g", 0, 0.3962, 0], ["O", "4h", 0, 0.3894, 0.5], ["O", "4i", 0.1058, 0, 0.3318], ["O", "4i", 0.1923, 0, 0.8579], ["O", "8j", 0.1997, 0.1476, 0.676], ["O", "8j", 0.1999, 0.1538, 0.1748], ["N", "4g", 0, 0.1489, 0], ["N", "4h", 0, 0.1414, 0.5], ["N", "8j", 0.1009, 0.2681, 0.59], ["N", "8j", 0.1005, 0.2751, 0.0911], ["H", "8j", 0.0753, 0.0482, 0.398], ["H", "8j", 0.1787, 0.2986, 0.6681], ["H", "8j", 0.1776, 0.306, 0.1687], ["H", "8j", 0.2018, 0.0487, 0.7766]], "relaxed_in": "r²SCAN+rVV10", "starting_structure": "a measured one from the Crystallography Open Database"}, "values": {"filled_shells": {"K 3p": {"electrons_per_atom": 6.0, "centre_eV": -10.61, "lower_mark_eV": -10.8, "upper_mark_eV": -10.5}, "C 2p": {"electrons_per_atom": 1.8, "centre_eV": -6.3, "lower_mark_eV": -10.3, "upper_mark_eV": -3.8}, "O 2p": {"electrons_per_atom": 4.8, "centre_eV": -2.71, "lower_mark_eV": -6.5, "upper_mark_eV": -0.4}, "N 2p": {"electrons_per_atom": 4.0, "centre_eV": -4.77, "lower_mark_eV": -10.5, "upper_mark_eV": -0.5}, "H 1s": {"electrons_per_atom": 0.4, "centre_eV": -7.09, "lower_mark_eV": -9.5, "upper_mark_eV": -4.2}}, "shares_within_0.3_eV_of_the_valence_band_top_percent": {"O 2p": 66, "N 2p": 32, "C 2p": 1, "the rest": 2}, "shares_within_0.3_eV_of_the_conduction_band_bottom_percent": {"C 2p": 56, "O 2p": 23, "N 2p": 14, "the rest": 6}, "shares_of_the_highest_filled_state_percent": {"O 2p": 77, "N 2p": 21, "the rest": 2}, "shares_of_the_lowest_empty_state_percent": {"C 2p": 56, "O 2p": 23, "N 2p": 13, "the rest": 8}}, "ground_state": {"method": "r²SCAN+rVV10", "program": "our DFT code", "energy_above_hull_meV_per_atom": 6, "magnetic_order": "none"}, "notes_on_the_results": {"notes": ["What a shell has below the lowest energy that is counted, as in the 2s bands of N, O and F, is left out, so its count can be short. That limit may run through a band here, so the marks and centres of C 2p and N 2p may depend on it.", "The highest energy at which K 3p holds most of the states is −10.54 eV, with no empty range between that and the next filled states."]}, "run_times": {"this_property": ["Our DFT code, r²SCAN+rVV10 single point with density of states, 2 runs (59 atoms, 36 k-points, 392-point k-mesh for the density of states): 90 to 98 s each on 16 vCPUs (AMD EPYC).", "Of these, the runs added for the analysis of the shells (methods run: r²SCAN+rVV10) used 24 vCPU-minutes.", "Of these, the runs added for the analysis of the band edges (methods run: r²SCAN+rVV10) used 26 vCPU-minutes.", "A calculation may also rest on runs that weren't added for it."]}}